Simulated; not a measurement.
{"formula": "Rb8Sb2Se", "space_group": "Immm", "property": "effective masses", "method": {"name": "r²SCAN+rVV10 without spin–orbit coupling or phonons, as the bare bands' conductivity masses, averaged over each edge's carriers at 300 K", "program": "The DFT code and BoltzTraP2 26.3.1", "known_error": "In our tests against HSE06 with spin–orbit coupling, r²SCAN's mean masses were 8% off for the electrons of 12 semiconductors and 13% off for the holes of nine, which were mostly too light."}, "notes": ["A carrier's mass is the harmonic mean over directions.", "The distance to the next band is the least at one k-point, among the states within 0.1 eV of the edge.", "Spin–orbit coupling on its heavy atoms can change the masses markedly.", "Coordinates of k are in the reciprocal axes of the conventional cell.", "The remaining notes are on the crystal's structure and ground state.", "Without spin–orbit coupling, a narrow gap in r²SCAN+rVV10 of a compound of Sb, Te, Hg or Tl can be too wide as well as too narrow."], "structure": {"cell": {"a": 6.119, "b": 8.286, "c": 18.521}, "sites": [["Rb", "4g", 0, 0.2593, 0], ["Rb", "4i", 0, 0, 0.195], ["Rb", "8l", 0, 0.2448, 0.3562], ["Sb", "4j", 0.5, 0, 0.3228], ["Se", "2b", 0, 0.5, 0.5]], "relaxed_in": "r²SCAN+rVV10", "starting_structure": "a calculated one from the Alexandria database"}, "values": {"electron_mass_mₑ": 0.21, "electron_masses_by_direction_mₑ": {"along a": 0.19, "along c": 0.21, "along b": 0.23}, "electron_density_of_states_mass_mₑ": 0.2, "effective_density_of_conduction_states_at_300_K_per_cm3": 2.3e+18, "conduction_bottom_at": "Γ", "distance_to_the_next_conduction_band_eV": 1.05, "hole_mass_mₑ": 2.6, "hole_masses_by_direction_mₑ": {"along b": 2.4, "along a": 2.4, "along c": 3.0}, "hole_density_of_states_mass_mₑ": 3.1, "effective_density_of_valence_states_at_300_K_per_cm3": 1.4e+20, "valence_top_at": "near k = (0.35, 0, 1)", "distance_to_the_next_valence_band_eV": 0.01}, "ground_state": {"method": "r²SCAN+rVV10", "program": "dft", "energy_above_hull_meV_per_atom": 12, "magnetic_order": "none"}, "run_times": {"this_property": ["r²SCAN+rVV10 single point with band energies, 6 runs (11 atoms, 48 k-points): from 6 s (bands at 30 k-points) to 25 s (bands at 320 k-points) on 16 vCPUs, summing to 87 s.", "r²SCAN+rVV10 single point with band energies (11 atoms, 48 k-points, bands at 1 k-point): 21 s on 4 vCPUs (Intel Xeon).", "BoltzTraP2, band interpolation and Boltzmann transport (11 atoms, 6 bands, 363 irreducible k-points): 13 s on 4 vCPUs (AMD EPYC).", "Together these used 25 vCPU-minutes."]}}